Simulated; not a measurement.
{"formula": "La4CoZn", "space_group": "F-43m", "property": "electric field gradients and quadrupole couplings", "method": {"name": "r²SCAN", "program": "dft", "known_error": "In our tests on 74 crystals, 83 quadrupole couplings of various elements lay typically 10% from the measured ones, and within 25% four times in five, though small ones can be far off."}, "notes": ["The gradients are for atoms at rest. Vzz is the tensor's principal value of largest size. A coupling is the size of eQVzz/h, for the isotope's tabulated quadrupole moment Q (Stone, IAEA, INDC(NDS)-0833, 2021). A site's number counts its element's sites in the structure's order.", "At La1, La2, La3 and Zn, a coarser mesh of k-points may change the gradient by up to a quarter, or by 0.04 × 10²¹ V/m² where it is small.", "The remaining notes are on the crystal's structure and ground state.", "r²SCAN puts the magnetic metals Cr, Fe and Co too low in energy beside many of their compounds, so one that has been made can seem unstable, most of all where that element is among its competing phases."], "caution": "Some of these results are doubtful; see the notes after them.", "structure": {"cell": {"a": 13.843}, "sites": [["La", "16e", 0.0977, 0.0977, 0.0977], ["La", "24f", 0.3093, 0, 0], ["La", "24g", 0.5575, 0.25, 0.25], ["Co", "16e", 0.8893, 0.8893, 0.8893], ["Zn", "16e", 0.3234, 0.3234, 0.3234]], "relaxed_in": "r²SCAN", "starting_structure": "a guess, made by putting other elements into another crystal's structure, and relaxing or resizing it with learned potentials"}, "values": {"sites": {"La1": {"Vzz_1e21_V_per_m2": -13.7, "asymmetry": 0.0, "isotope": "139La", "quadrupole_coupling_size_MHz": 68.3, "highest_NQR_line_MHz": 14.6}, "La2": {"Vzz_1e21_V_per_m2": -3.85, "asymmetry": 0.17, "isotope": "139La", "quadrupole_coupling_size_MHz": 19.2, "highest_NQR_line_MHz": 4.1}, "La3": {"Vzz_1e21_V_per_m2": -5.58, "asymmetry": 0.94, "isotope": "139La", "quadrupole_coupling_size_MHz": 27.8, "highest_NQR_line_MHz": 5.4}, "Co": {"Vzz_1e21_V_per_m2": 4.42, "asymmetry": 0.0, "Vzz_axis": "along ⟨111⟩", "isotope": "59Co", "quadrupole_coupling_size_MHz": 44.9, "highest_NQR_line_MHz": 9.61}, "Zn": {"Vzz_1e21_V_per_m2": -0.4, "asymmetry": 0.0, "isotope": "67Zn", "quadrupole_coupling_size_MHz": 1.17, "highest_NQR_line_MHz": 0.351}}}, "ground_state": {"method": "r²SCAN", "program": "dft", "energy_above_hull_meV_per_atom": 41, "magnetic_order": "none"}, "notes_on_the_results": {"notes": ["Among the atoms of Co, Vzz lies along 4 different directions.", "By Löwdin's projections, Co's d orbitals hold 7.96 electrons, and dxy + dx²−y² − (dxz + dyz)/2 − dz² is −0.05, with z along the axis of Vzz. These counts move charge from anions to cations, so they compare only between sites with like neighbours, and to about 0.03 electron. A positive imbalance makes Vzz more positive, but uneven p orbitals, which aren't counted, often outweigh it.", "Where the asymmetry is near 1, Vzz's sign and axis say little."]}, "run_times": {"this_property": ["r²SCAN single point with electric field gradients (24 atoms, 7×7×7 k-mesh): 50 s on 16 vCPUs (Intel Xeon).", "r²SCAN single point with electric field gradients (24 atoms, 5×5×5 k-mesh): 89 s on 4 vCPUs (Intel Xeon).", "r²SCAN single point (24 atoms, 5×5×5 k-mesh): 1.9 min on 4 vCPUs (Intel Xeon).", "Together these used 27 vCPU-minutes."]}}